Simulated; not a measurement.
{"formula": "Fe2O(SO4)2·7H2O", "space_group": "P-1", "property": "magnetocrystalline anisotropy and orbital moments", "method": {"name": "r²SCAN with spin–orbit coupling, in the projected form, by second variation, without the spins' canting", "program": "dft", "known_error": "On insulators with first-row d³ or high-spin d⁵ ions in our tests, it missed the measured anisotropy by up to 0.35 meV per magnetic atom. On eight of those in the DFT code, second variation missed by up to 0.13 meV, which was half of that crystal's measured value, and gave the wrong sign for one with a tiny anisotropy. r²SCAN has no unique form for spins that can tilt. On 60 random magnets with small cells, in the DFT code but with older PAW data and coarser k-meshes, the spin–orbit part in its multicollinear form, which we trust less, differed from the projected form's by a median of 21%, and had the other sign for 6."}, "notes": ["In the calculated order, spins are parallel out to 2.87 Å, and opposed in all of the Fe1–Fe2 pairs at 3.45 Å and in none of the Fe1–Fe1 pairs at 4.94 Å. An element's sites are numbered as they come in the structure. The real crystal's pattern can be another.", "The anisotropy is for 0 K, and includes the dipolar energy. We haven't tested the orbital moments against measurements.", "The remaining notes are on the crystal's structure and ground state.", "In our tests on oxides, the gap in r²SCAN with a U missed measured ones by 0.5 eV on average, and was about as often too wide as too narrow.", "r²SCAN+U+rVV10 can choose the wrong magnetic order, or give one to a crystal that really has none."], "values": {"anisotropy_constant_MJ_per_m3": 0.035, "anisotropy_energy_meV_per_magnetic_atom": 0.035, "easy_axis": "[0.63 1 0.12]", "hard_axis": "[0.94 −0.29 1]", "direction_is_clear_of_the_known_error": false, "orbital_moments_μB": {"spins along [0.63 1 0.12]": {"Fe1": 0.016, "Fe2": 0.016}, "spins along [1 −0.38 −0.37]": {"Fe1": 0.015, "Fe2": 0.015}}}, "structure": {"cell": {"a": 6.587, "b": 8.68, "c": 11.479, "alpha": 98.8, "beta": 95.7, "gamma": 90.13}, "sites": [["Fe", "2i", 0.1454, 0.4086, 0.4352], ["Fe", "2i", 0.2278, 0.4302, 0.7395], ["H", "2i", -0.0659, 0.2466, 0.7832], ["H", "2i", 0.0293, 0.8094, 0.4671], ["H", "2i", 0.0557, 0.86, 0.6055], ["H", "2i", 0.1113, 0.1336, 0.7355], ["H", "2i", 0.1683, 0.9056, 0.7967], ["H", "2i", 0.1947, 0.7937, 0.0528], ["H", "2i", 0.3111, 0.1209, 0.2807], ["H", "2i", 0.34, 0.3765, 0.9595], ["H", "2i", 0.3435, 0.9521, 0.7236], ["H", "2i", 0.3115, 0.876, 0.1739], ["H", "2i", 0.3808, -0.0097, 0.3548], ["H", "2i", 0.4523, 0.6507, 0.6811], ["H", "2i", 0.471, 0.3609, 0.1847], ["H", "2i", 0.4699, 0.6669, 0.1162], ["S", "2i", 0.0753, 0.3152, 0.1448], ["S", "2i", 0.4399, 0.7149, 0.4325], ["O", "2i", 0.0384, 0.1935, 0.4618], ["O", "2i", 0.0299, 0.5324, 0.8473], ["O", "2i", 0.0632, 0.8121, 0.912], ["O", "2i", 0.0468, 0.2368, 0.7313], ["O", "2i", 0.1166, 0.4937, 0.597], ["O", "2i", 0.1438, 0.2863, 0.2687], ["O", "2i", 0.1947, 0.9548, 0.7284], ["O", "2i", 0.259, 0.3241, 0.0838], ["O", "2i", 0.2598, 0.7746, 0.1297], ["O", "2i", 0.2865, 0.5907, 0.3828], ["O", "2i", 0.3427, 0.8636, 0.4621], ["O", "2i", 0.4037, 0.3951, 0.8891], ["O", "2i", 0.3964, 0.0293, 0.2803], ["O", "2i", 0.4091, 0.6281, 0.7558], ["O", "2i", 0.4164, 0.2739, 0.6579], ["O", "2i", 0.4429, 0.3306, 0.4597]], "relaxed_in": "r²SCAN+U+rVV10 (U = 2.5 eV on Fe)", "starting_structure": "a measured one from the Crystallography Open Database"}, "ground_state": {"method": "r²SCAN+U+rVV10", "program": "dft", "energy_above_hull_meV_per_atom": 0, "magnetic_order": "ferrimagnetic", "kind_of_order_is_decided_in_this_method": false}, "notes_on_the_results": {"notes": ["Spin–orbit coupling is added to the collinear state by second variation. In r²SCAN the spin moments within atomic spheres are Fe1 3.84, Fe2 −3.84, O1 0.04, O2 −0.07, O4 −0.04, O5 0.14, O6 0.05, O10 0.06, O12 −0.03, O14 −0.04, O15 −0.06, O16 0.05 μB. This calculation leaves out the U, so its moments and gap differ from the ground state's. Without spin–orbit coupling, and on a rough k-mesh, the gap is about 1.9 eV.", "The easiest direction comes out as [0.63 1 0.12]. Spins along [1 −0.38 −0.37] cost 0.0352 meV per magnetic atom more, and along [0.94 −0.29 1], the hardest, 0.1331. The barrier between the first two is K = 0.0349 MJ/m³. K is less than semilocal functionals usually miss by in an insulator, so which direction is easier isn't settled.", "In meV per magnetic atom, the energy along [1 −0.38 −0.37] less that along [0.63 1 0.12] is made of +0.052 from spin–orbit coupling in second variation and −0.017 from the dipolar fields between the atoms (without a sample's shape). Half the change in each element's spin–orbit energy is Fe +0.045, H +0.000, S −0.001, O +0.007. That splits what two elements cause together equally between them, and would add up to the first part if second order were exact.", "Orbital moments are means over a site's atoms, projected on orthogonalised (Löwdin) atomic orbitals, in second variation, and positive where parallel to the atom's spin.", "The dipolar part is summed over the spin density of the run without spin–orbit coupling. It leaves out each atom's field on itself, taking an atom to be all the points that lie nearest to it. With touching spheres as the atoms, it would be −0.013 meV per magnetic atom, in place of −0.017.", "In its projected form, r²SCAN sees the spin density only along the direction that is being tested, so a tilt of the spins away from that direction has no exchange field. Symmetry lets the spins cant when they lie along some of these directions. The projected form leaves out the energy of that canting, which can exceed the whole anisotropy, and reverse its sign. Second variation in the multicollinear form, which includes canting but can also give an ion a false anisotropy, above all one of spin ½, would make the whole energy along [1 −0.38 −0.37] less that along [0.63 1 0.12] +0.0329 meV per magnetic atom, in place of +0.0352.", "The finest k-mesh has 144 points, with a smearing of 0.05 eV. The directions are compared by their free energies at that smearing. The PAW data and the cutoff, of 594 eV, are the defaults of the DFT code.", "The remaining notes are on the crystal's structure and ground state.", "Its volume ends 7% smaller than in the measured structure from which it began. The calculation leaves out thermal and zero-point expansion.", "Its opposed Fe moments are equal, as in an antiferromagnet, and it counts as ferrimagnetic only because no symmetry relates their sites."]}, "run_times": {"this_property": ["r²SCAN single point (68 atoms, 18 k-points, spin-polarised): 77 s on 8 vCPUs (Intel Xeon).", "NumPy and SciPy, dipolar sum over the spin density: 2.0 min on 8 vCPUs (Intel Xeon).", "r²SCAN single point with force-theorem magnetic anisotropy, continued from the converged state, 3 runs (68 atoms, 18 k-points, spin-polarised): from 2.1 min to 10 min (144-point k-mesh for the non-self-consistent bands) on 8 vCPUs (Intel Xeon), summing to 21 min.", "Together these used 3.3 vCPU-hours."]}}